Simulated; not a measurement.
{"series": "Knocking Ga, kicked with one shared ligand, off bare amorphous InGaZnO₄, along the normal, after a modification (added HCl)", "what_changes": "the coverage, and with it the site", "about": "These values are gathered from the members' own records, and the series may have further members that aren't given here. A pair of members is compared in the methods that have both. The methods disagree on it if two put it in opposite orders, each by more than any stated margin, and it's otherwise too close to tell if one is within that margin. Signs are counted likewise. A percentage is null where the mean size is within the margin. Agreement between methods doesn't show that they're right.", "quantities": [{"quantity": "the least kick that takes it off, in eV", "methods_and_checks": ["Molecular dynamics in r²SCAN in VASP, on few k-points, with each threshold found to within 3%. Where surfaces are compared, each has one site, chosen for its few bonds to the host, and beside a foreign atom if any is. It needn't be the easiest site. A group's atoms all get the same velocity, and the threshold for a recoil of just one of them could be quite different. A sample was searched again in other functionals. Three thresholds in r²SCAN were checked against electron-beam damage. A threshold's largest part is the energy to free an atom, which was checked by 24 elements' cohesive energies, without zero-point or spin–orbit terms. In r²SCAN those are a mean of 0.36 eV (6%) off, and the differences between elements 0.51 eV (25%), of which 94% have the right sign. The three thresholds meet the marks that were set beforehand, and those differences miss theirs, of 20%. Neither check has a surface of this sort, so it's unchecked."], "members": [{"member": "7 in the cell, or 6.0 per nm²: GaCl from atom 78, with 5 bonds to O and Zn", "note": "GaCl₂(OH) leaves. Its own record lists doubts.", "r²SCAN": 13.9}, {"member": "9 in the cell, or 7.7 per nm²: GaCl from atom 91, with 5 bonds to Cl, O and Zn", "note": "GaCl₂(OH) leaves. Its own record lists doubts.", "r²SCAN": 12.2}]}, {"quantity": "the frozen removal energy, in eV", "methods_and_checks": ["In VASP, on few k-points. The energy to take the kicked atoms far away with every atom frozen, theirs and the slab's, as single points on the r²SCAN structure. The slab and the free atoms are each neutral, and each the lowest that a few starting spins led to. The other methods start from r²SCAN's electronic states, and only rVV10 has long-range dispersion. Nothing relaxes, so it's more than a desorption energy. It can't be measured."], "members": [{"member": "7 in the cell, or 6.0 per nm²: GaCl from atom 78, with 5 bonds to O and Zn", "note": "Its own record lists doubts.", "r²SCAN": 9.99, "r²SCAN+rVV10": 10.42, "PBEsol": 9.58, "RPBE": 7.4, "HSE06": 10.0}, {"member": "9 in the cell, or 7.7 per nm²: GaCl from atom 91, with 5 bonds to Cl, O and Zn", "note": "Its own record lists doubts.", "r²SCAN": 8.74, "r²SCAN+rVV10": 9.14, "PBEsol": 8.61, "RPBE": 6.67, "HSE06": 8.76}], "agreement": {"margin": 0.1, "all methods": {"on_each_member's_sign": {"agree": 2, "disagree": 0}, "on_each_pair's_order": {"agree": 1, "disagree": 0}}, "r²SCAN+rVV10 against r²SCAN": {"on_each_member's_sign": {"agree": 2, "disagree": 0}, "on_each_pair's_order": {"agree": 1, "disagree": 0}, "mean_difference": 0.415, "mean_absolute_difference_as_percent_of_the_mean_size": 4.4, "mean_absolute_difference_in_changes_between_members_as_percent_of_their_mean_size": 2.4}, "PBEsol against r²SCAN": {"on_each_member's_sign": {"agree": 2, "disagree": 0}, "on_each_pair's_order": {"agree": 1, "disagree": 0}, "mean_difference": -0.27, "mean_absolute_difference_as_percent_of_the_mean_size": 2.9, "mean_absolute_difference_in_changes_between_members_as_percent_of_their_mean_size": 22.4}, "RPBE against r²SCAN": {"on_each_member's_sign": {"agree": 2, "disagree": 0}, "on_each_pair's_order": {"agree": 1, "disagree": 0}, "mean_difference": -2.33, "mean_absolute_difference_as_percent_of_the_mean_size": 24.9, "mean_absolute_difference_in_changes_between_members_as_percent_of_their_mean_size": 41.6}, "HSE06 against r²SCAN": {"on_each_member's_sign": {"agree": 2, "disagree": 0}, "on_each_pair's_order": {"agree": 1, "disagree": 0}, "mean_difference": 0.015, "mean_absolute_difference_as_percent_of_the_mean_size": 0.2, "mean_absolute_difference_in_changes_between_members_as_percent_of_their_mean_size": 0.8}}}]}